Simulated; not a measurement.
{"formula": "CeO2", "space_group": "Fm-3m", "property": "the electronic permittivity and Born charges in a chosen functional, on the same structure", "method": {"name": "the electrons' response, starting from the crystal as relaxed in r²SCAN", "program": "our DFT code", "settings": {"functional": "r2scan"}, "run_in": "r²SCAN", "as_run": ["Our DFT code calculated the response to a field by perturbation theory in r²SCAN, on the structure from r²SCAN."], "by_quantity": ["birefringence: r²SCAN, on the structure from r²SCAN, of the electrons alone, at long wavelengths; in size", "electronic permittivity: r²SCAN, on the structure from r²SCAN", "refractive index: r²SCAN, on the structure from r²SCAN, of the electrons alone, at long wavelengths"], "in_general": "Perturbation theory in the chosen functional, with no U, gives the electrons' response to a uniform field, with local fields and exchange and correlation. The structure and magnetic order stay the ground state's, so a difference between functionals is the electrons' alone. Against about 20 crystals' measurements, the mean permittivity in PBEsol was typically 10% high, in r²SCAN 4% high and in HSE06 2% off, more at narrow gaps. Our DFT code, or in a repeat VASP, gives the permittivity and the Born charges, and our own scripts impose the crystal's symmetry and the charges' sum rule, and take square roots for the indices."}, "notes": ["Our DFT code calculated the response to a field by perturbation theory in r²SCAN, on the structure from r²SCAN."], "structure": {"cell": {"a": 5.438}, "sites": [["Ce", "4a", 0, 0, 0], ["O", "8c", 0.25, 0.25, 0.25]], "relaxed_in": "r²SCAN", "starting_structure": "a measured one from the Crystallography Open Database"}, "values": {"electronic_permittivity_in_r²SCAN": 6.93, "refractive_index_in_r²SCAN": 2.633, "birefringence_in_r²SCAN": 0}, "notes_on_the_results": {"notes": ["Electronic permittivity ε∞, with the ions held: 6.93. Well below the gap and above the vibrations, the mean gives a refractive index of 2.633.", "Born charges in e, as means over directions: Ce +5.73, O −2.86."]}, "run_times": {"this_calculation": ["Our DFT code, r²SCAN single point (3 atoms, 7×7×7 k-mesh): 4 s on 4 vCPUs (Intel Xeon).", "Our DFT code, r²SCAN DFPT permittivity and Born charges with their ground state (3 atoms, 7×7×7 k-mesh, 8×8×8 k-mesh for the field's response in a reduced basis): 68 s on 4 vCPUs (Intel Xeon).", "Together these used 4.8 vCPU-minutes."]}}